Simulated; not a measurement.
{"formula": "Ca3WO6", "space_group": "P2_1/c", "property": "doping limits", "method": {"name": "r²SCAN supercells of the charged native defects, at one k-point, corrected for their size, and set against HSE06's band edges, with the energies of some that come near setting a limit from a larger supercell of 200 atoms", "program": "VASP 6.6.1, with our DFT code for the band edges and the permittivity, and pydefect 0.10.1 for the correction", "known_error": "Where two crystals' limits differed by 0.75 eV or more, the one with the lower value had reached the higher measured carrier density in 26 of 26 p-type pairs, mostly against three oxides, and 36 of 47 n-type ones, and in wide gaps the limits can be too hopeful by 0.7 eV or more."}, "notes": ["The limits are from vacancies of Ca, W and O; the vacancy of a whole WO₆ ion; interstitial Ca, W and O; the antisites O on Ca, O on W, Ca on O, W on O, W on Ca and Ca on W. Net charges are in brackets, with any spin. With its electrons paired, each is taken at its usual charges, or, if it has none, at growing charges of both signs, up to one that is too great for it, and beyond 4 only as far as its ions' full charges lead. Unpaired electrons are tried where one of those states has a level for them. A listed state needn't be the defect's stable one anywhere in the gap, and at a high charge may include carriers that the host traps beside it. No molecular ion was calculated as an interstitial. The supercell has 80 atoms, and its images lie 11.1 Å apart. There, at one mean-value k-point, away from Γ, VASP relaxed 127 defect structures with PBEsol, and then, with r²SCAN, each defect's best at each charge that it held. A relaxation stops, often at its first step in the second functional, once it is predicted to gain under 4 meV more in the first or 8 meV in the second, and that gain is counted. One that runs out of steps may have up to 50 meV left. The size correction (after Kumagai and Oba) uses a static permittivity of 19 to 33 by axis.", "A limit is the Fermi level at which the first of these native defects costs nothing, and says nothing of whether a dopant dissolves or is shallow.", "The remaining notes are on the crystal's structure and ground state.", "A real form can lie above another if it is made at high pressure or temperature. DFT can also misrank two forms, as r²SCAN puts rutile above anatase, and hcp Co above bcc.", "In a wide-gap oxide of Ti, V, Nb, Ta, Mo or W, the gap in r²SCAN is typically 0 to 15% below the measured edge of absorption, by our tests."], "caution": "Some of these results are doubtful; see the notes after them.", "values": {"host_band_gap_eV": 4.68, "p_type_limit_above_valence_band_eV": 1.59, "n_type_limit_below_conduction_band_eV": 0.27, "growth_for_these_limits": "the best for each doping", "are_only_lower_bounds": true}, "structure": {"cell": {"a": 5.527, "b": 5.814, "c": 9.693, "beta": 124.47}, "sites": [["Ca", "2a", 0, 0, 0], ["Ca", "4e", 0.2265, 0.0586, 0.7431], ["W", "2d", 0.5, 0, 0.5], ["O", "4e", 0.1658, 0.1755, 0.4496], ["O", "4e", 0.2609, 0.7251, 0.4279], ["O", "4e", 0.3912, 0.0545, 0.2753]], "relaxed_in": "r²SCAN", "starting_structure": "a measured one from the Crystallography Open Database"}, "ground_state": {"method": "r²SCAN", "program": "our DFT code", "energy_above_hull_meV_per_atom": 8, "magnetic_order": "none"}, "notes_on_the_results": {"notes": ["Aligned by the mean electrostatic potential, HSE06's valence-band top lies 0.73 eV below r²SCAN's, and its conduction-band bottom 0.42 eV above r²SCAN's, whose gap is 3.53 eV with the supercell's settings. These values leave out spin–orbit coupling, which narrows the ground state's gap by 0.07 eV. HSE06 can make a gap this wide too narrow, and both limits too hopeful. In our tests the limits were up to 0.7 eV too hopeful in main-group oxides and nitrides, and the gaps fell shortest in salts, while those of titanates and a tantalate were about right. The chemical potentials are bounded by the crystal's competing phases, calculated in our DFT code with r²SCAN at 0 K, and by O₂ at 1000 K and 1 bar, with free energies from CODATA and the NIST-JANAF tables. Any lower form of its own formula is ignored.", "With r²SCAN, VASP also relaxed the defects that come within 0.2 eV of setting a limit in a larger supercell, of 200 atoms whose images lie 14.8 Å apart, and corrected them likewise. That changed their energies by +0.81 eV for W on Ca (4+) and +0.03 eV for the Ca vacancy (2−). The results include those changes, while the structures and the other defects' energies are the first cell's. The first cell alone gave a p-type limit of 1.79 eV and an n-type limit of 0.29 eV. In our tests, doubling the cell once more moved such defects' pinning levels by 0.03 eV on average, either way, and by 0.16 at most.", "p-type limit: 1.59 eV, counted from the valence-band top into the gap. With the Fermi level there, W on Ca (4+) costs nothing. This is in the growth that favours p-type doping most, with chemical potentials, counted from the elements at 0 K, of −5.34 eV for Ca, −7.98 eV for W and −1.10 eV for O, in equilibrium with O₂ gas at 1000 K and 1 bar and solid CaO from the Materials Project.", "In that growth, with the Fermi level at the valence-band top, the formation energies, in the order in which the donors would pin it, are −6.37 eV for W on Ca (4+), −2.55 eV for the O vacancy (2+), −3.49 eV for W on Ca (3+, spin 1/2), −4.55 eV for interstitial W (6+), −3.02 eV for Ca on O (4+), −2.71 eV for interstitial W (5+, spin 1/2), −0.48 eV for interstitial Ca (2+), −1.10 eV for W on O (8+), −0.66 eV for W on O (6+), 0.50 eV for Ca on O (3+, spin 1/2), 1.18 eV for W on O (5+, spin 1/2), 3.51 eV for W on O (4+), 2.62 eV for O on Ca (2+), 5.15 eV for O on W (3+, spin 1/2), 4.16 eV for Ca on O (2+), 6.78 eV for W on O (3+, spin 1/2), 3.01 eV for O on Ca (+, spin 1/2), 6.30 eV for O on W (2+) and 10.41 eV for W on O (2+). For the WO₆ vacancy (6+), a lower form of interstitial W (6+), O on W (4+), O on W (+), a lower form of W on O (6+), a lower form of W on O (8+) and W on O (7+) there is only a rough estimate from PBEsol, by which each would pin the Fermi level later. W on Ca (4+) has 6 O at 1.93 to 1.97 Å, where Ca had 6 O at 2.27 to 2.33 Å.", "n-type limit: 0.27 eV, counted from the conduction-band bottom into the gap. With the Fermi level there, the Ca vacancy (2−) costs nothing. By HSE06's edges that is too near the edge to tell whether n-type doping is hindered. This is in the growth that favours n-type doping most, with chemical potentials, counted from the elements at 0 K, of −2.68 eV for Ca, 0.00 eV for W and −3.76 eV for O, in equilibrium with elemental W and solid CaO from the Materials Project.", "In that growth, with the Fermi level at the conduction-band bottom, the formation energies, in the order in which the acceptors would pin it, are −0.54 eV for the Ca vacancy (2−), 0.79 eV for O on Ca (4−), 1.98 eV for Ca on W (4−), 1.26 eV for interstitial O (2−), 4.67 eV for the W vacancy (6−), 2.47 eV for O on Ca (3−, spin 1/2), 6.11 eV for the W vacancy (5−, spin 1/2), 4.12 eV for Ca on W (3−, spin 1/2), 8.56 eV for O on W (6−), 10.05 eV for O on W (5−, spin 1/2), 4.19 eV for O on Ca (2−), 10.86 eV for O on W (4−), 3.18 eV for interstitial O (−, spin 1/2), 12.59 eV for O on W (3−, spin 1/2), 15.00 eV for O on W (2−, spin 1) and 17.67 eV for O on W (−, spin 1/2). Around the Ca vacancy (2−), its 6 nearest O (at first 2.27 to 2.33 Å away) move about 0.1 Å outwards.", "O on Ca (4+) and O on Ca (3+) are left out, since each doesn't hold that charge here, and takes electrons from the valence band or from distant atoms. O on W (8−), O on W (7−), Ca on O (2−), Ca on O (−), W on O (2−) and W on O (−) are left out, since each doesn't hold that charge here, and gives electrons to the conduction band or to distant atoms. Whether a defect holds a charge was tested only in PBEsol or r²SCAN, so a state that is left out might be held with the Fermi level between r²SCAN's band edge and HSE06's. The n-type limit lies beyond r²SCAN's own band edge, so such a state could pin the Fermi level sooner. One of the runs for O on W (8−) gave no usable energy, so a cheaper form may have been missed.", "A self-trapped electron in the perfect crystal, which isn't counted here, costs nothing with the Fermi level 0.46 eV below the conduction-band bottom, so by this method it pins the Fermi level there first.", "The remaining notes are on the crystal's structure and ground state.", "The crystal lies 8 meV per atom above another structure of this formula, one from the Materials Project in space group R-3."]}, "run_times": {"this_property": ["Our DFT code, r²SCAN single point (20 atoms, 36 k-points): 11 s on 4 vCPUs (Intel Xeon Platinum 8488C).", "Our DFT code, HSE06 single point with band energies (20 atoms, 24 k-points, bands at 6 k-points): 92 s on 16 vCPUs (Intel Xeon).", "Our DFT code, r²SCAN single point with band energies (20 atoms, 72 k-points, bands at 4 k-points): 17 s on 4 vCPUs (Intel Xeon).", "Our DFT code, r²SCAN DFPT Γ-point phonons, permittivity and Born charges with their ground state (20 atoms, 36 k-points, further k-points of its own for the field's response): 55 s on 16 vCPUs (AMD EPYC).", "pydefect, finite-size charge corrections, 165 runs: 1 to 5 s each on 4 vCPUs, summing to 6.0 min.", "Its runs, timed or not, include those on the perfect crystal, and any on an element, but not those behind its hull of competing phases."]}}